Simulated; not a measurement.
{"formula": "Rb2NaMn3F12", "space_group": "P-1", "property": "band gap and magnetic moments under pressure", "method": {"name": "r²SCAN+U (U = 1.7 eV on Mn), from cells of slightly less and more volume with the shape and atoms relaxed, at 0 K", "program": "dft", "known_error": "In our tests of r²SCAN on nine mostly stiff crystals without moments, the gap's dE/d ln V was on average 1.0 eV from the measured one and its dE/dP 7 meV per GPa, though a soft crystal's error per GPa can be many times that, and those tests say nothing of a magnet's slopes."}, "notes": ["The remaining notes are on the crystal's structure and ground state.", "In our tests on five chlorides and bromides, the gap in r²SCAN with a U was up to 1.5 eV too narrow. We have tested no fluoride, whose gap may be several eV too narrow.", "r²SCAN+U can choose the wrong magnetic order, or give one to a crystal that really has none."], "caution": "The crystal's structure or ground state is in some doubt; see the notes after the results.", "values": {"gap_slope_with_pressure_meV_per_GPa": -50.2, "gap_slope_with_log_volume_eV": 1.69, "least_direct_gap_slope_with_log_volume_eV": 1.89, "log_moment_slope_with_log_volume": 0.03, "hydrostatic_bulk_modulus_GPa": 33.7}, "structure": {"cell": {"a": 7.113, "b": 7.503, "c": 10.136, "alpha": 90.03, "beta": 94.07, "gamma": 90.89}, "sites": [["Rb", "2i", 0.0155, 0.2529, 0.3931], ["Rb", "2i", 0.4721, 0.2699, 0.1389], ["Na", "2i", 0.2108, 0.7697, 0.2544], ["Mn", "1a", 0, 0, 0], ["Mn", "1c", 0, 0.5, 0], ["Mn", "1f", 0.5, 0, 0.5], ["Mn", "1h", 0.5, 0.5, 0.5], ["Mn", "2i", 0.3119, 0.2535, 0.7844], ["F", "2i", 0.0875, 0.7684, 0.0176], ["F", "2i", 0.0887, 0.2201, 0.6871], ["F", "2i", 0.1163, 0.4659, 0.1648], ["F", "2i", 0.1294, 0.0531, 0.1594], ["F", "2i", 0.2253, 0.4459, 0.9227], ["F", "2i", 0.2536, 0.0691, 0.902], ["F", "2i", 0.2494, 0.9504, 0.4608], ["F", "2i", 0.2713, 0.5723, 0.4274], ["F", "2i", 0.3663, 0.4491, 0.6758], ["F", "2i", 0.4554, 0.0595, 0.6748], ["F", "2i", 0.4434, 0.2675, 0.4338], ["F", "2i", 0.4569, 0.7134, 0.1282]], "relaxed_in": "r²SCAN+U (U = 1.7 eV on Mn)", "starting_structure": "a calculated one from the Materials Project"}, "ground_state": {"method": "r²SCAN+U", "program": "dft", "energy_above_hull_meV_per_atom": 0, "band_gap_eV": 1.92, "magnetic_order": "ferromagnetic", "kind_of_order_is_decided_in_this_method": false}, "notes_on_the_results": {"notes": ["With 2% less and more volume (steps of 0.02 in ln V), and the shape and atoms relaxed, in the same magnetic order, the pressure changes by +0.71 and −0.63 GPa, which is a bulk modulus of 33.7 GPa. Each 1% of volume changes a by 0.44%, b by 0.26% and c by 0.28%, and the angles too.", "The r²SCAN+U gap changes by −35 meV when squeezed and by +33 meV when stretched, so dE/d ln V is 1.69 eV and dE/dP is −50.2 meV per GPa.", "The least direct gap changes by −36 meV when squeezed and by +39 meV when stretched, so its dE/d ln V is 1.89 eV and its dE/dP is −56.0 meV per GPa.", "The integral of the spin density's size, which is 0.69 μB per atom, changes by −0.05% when squeezed and by +0.05% when stretched, so d ln m/d ln V is 0.03. The net moment doesn't change.", "The remaining notes are on the crystal's structure and ground state.", "The magnetic order is undecided, since the lowest states are too close to rank with confidence."]}, "run_times": {"this_property": ["r²SCAN+U relaxation in a fixed cell, 9 runs (36 atoms, 72 k-points, spin-polarised): from 73 s (2 steps) to 2.9 min (6 steps) on 16 vCPUs (AMD EPYC), summing to 20 min.", "r²SCAN+U single point with band energies, 3 runs (36 atoms, 72 k-points, spin-polarised): from 73 s (bands at 51 k-points) to 2.3 min (bands at 52 k-points) on 16 vCPUs (AMD EPYC), summing to 4.8 min.", "Together these used 6.5 vCPU-hours."]}}